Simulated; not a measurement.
{"formula": "RbTlIBr", "space_group": "P4/mmm", "property": "Bader charges", "method": {"name": "r²SCAN+rVV10, with Bader's analysis of the density", "program": "our DFT code", "known_error": "In our tests on over 100 crystals, our DFT code's and VASP's mean charges of an element differed by 0.01 e in the median, and by about 0.3 e at most, in perchlorates, where our DFT code's match a calculation with all the electrons."}, "notes": ["A Bader charge is not an oxidation state: in a salt it's usually smaller, and in an alloy it also counts how the atoms share the space.", "Our own script averages the atoms' charges, and gives any maximum of the density on a bond between two like atoms of a non-metal or metalloid to those atoms.", "The values leave out spin–orbit coupling.", "The remaining notes are on the crystal's structure and ground state.", "Without spin–orbit coupling, the gap in r²SCAN+rVV10 of a halide of Tl or Pb is typically about 10% too narrow.", "With spin–orbit coupling a gap in r²SCAN+rVV10 is usually too narrow, so it needn't be nearer the real one than the gap without."], "values": {"mean_charges_e": {"Rb": 0.81, "Tl": 0.65, "I": -0.72, "Br": -0.75}, "mean_basin_volumes_Å3": {"Rb": 28.6, "Tl": 36.2, "I": 55.5, "Br": 46.6}}, "structure": {"cell": {"a": 4.94, "c": 6.879}, "sites": [["Rb", "1a", 0, 0, 0], ["Tl", "1d", 0.5, 0.5, 0.5], ["I", "1c", 0.5, 0.5, 0], ["Br", "1b", 0, 0, 0.5]], "relaxed_in": "r²SCAN+rVV10", "starting_structure": "a calculated one from the Alexandria database"}, "ground_state": {"method": "r²SCAN+rVV10", "program": "our DFT code", "energy_above_hull_meV_per_atom": 59, "magnetic_order": "none"}, "run_times": {"this_property": ["Our DFT code, r²SCAN+rVV10 single point with Bader charges (4 atoms, 216 k-points): 13 s on 4 vCPUs (Intel Xeon)."]}}